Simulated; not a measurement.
{"formula": "BaMgPt2Sn", "space_group": "I-4m2", "property": "Bader charges", "method": {"name": "r²SCAN, with Bader's analysis of the density", "program": "our DFT code", "known_error": "In our tests on over 100 crystals, our DFT code's and VASP's mean charges of an element differed by 0.01 e in the median, and by about 0.3 e at most, in perchlorates, where our DFT code's match a calculation with all the electrons."}, "notes": ["A Bader charge is not an oxidation state: in a salt it's usually smaller, and in an alloy it also counts how the atoms share the space.", "Our own script averages the atoms' charges, and gives any maximum of the density on a bond between two like atoms of a non-metal or metalloid to those atoms.", "Electrons between the atoms, as in an electride, count as an atom's unless the density has a maximum there.", "The values leave out spin–orbit coupling."], "values": {"mean_charges_e": {"Ba": 1.29, "Mg": 1.55, "Pt": -1.58, "Sn": 0.3}, "mean_basin_volumes_Å3": {"Ba": 25.3, "Mg": 6.6, "Pt": 31.0, "Sn": 23.0}}, "structure": {"cell": {"a": 4.469, "c": 11.712}, "sites": [["Ba", "2a", 0, 0, 0], ["Mg", "2c", 0, 0.5, 0.25], ["Pt", "4e", 0, 0, 0.3827], ["Sn", "2d", 0, 0.5, 0.75]], "relaxed_in": "r²SCAN", "starting_structure": "a calculated one from the Alexandria database"}, "ground_state": {"method": "r²SCAN", "program": "our DFT code", "energy_above_hull_meV_per_atom": 95, "magnetic_order": "none"}, "run_times": {"this_property": ["Our DFT code, r²SCAN single point with Bader charges (5 atoms, 864 k-points): 17 s on 4 vCPUs (AMD EPYC)."]}}